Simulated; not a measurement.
{"formula": "CaZrCo4P4", "space_group": "P4/mmm", "property": "electric field gradients and quadrupole couplings", "method": {"name": "r²SCAN", "program": "dft", "known_error": "In our tests on 74 crystals, none a known magnet or with a U, 83 quadrupole couplings lay typically 10% from the measured ones, but small ones can be far off, and in four salts with nearly degenerate d orbitals Fe's Mössbauer splittings were mostly 1.6 to 3 times too large."}, "notes": ["The gradients are for atoms at rest. Vzz is the tensor's principal value of largest size. A coupling is the size of eQVzz/h, for the isotope's tabulated quadrupole moment Q (Stone, IAEA, INDC(NDS)-0833, 2021). A site's number counts its element's sites in the structure's order.", "The gradients are those of the magnetic state, whose order, uneven filling of the orbitals or slight distortion can give a site a gradient or an asymmetry that the structure's symmetry forbids. Where it makes a site's atoms differ, the largest is given. An NQR line leaves out the hyperfine field of that order, which would split it.", "The remaining notes are on the crystal's structure and ground state.", "r²SCAN puts the magnetic metals Cr, Fe and Co too low in energy beside many of their compounds, so one that has been made can seem unstable, most of all where that element is among its competing phases.", "r²SCAN can give a metal moments that are too large, or that the real one lacks, and can choose the wrong order."], "caution": "Some of these results are doubtful; see the notes after them.", "structure": {"cell": {"a": 3.779, "c": 9.299}, "sites": [["Ca", "1a", 0, 0, 0], ["Zr", "1d", 0.5, 0.5, 0.5], ["Co", "4i", 0, 0.5, 0.2587], ["P", "2g", 0, 0, 0.3774], ["P", "2h", 0.5, 0.5, 0.1326]], "relaxed_in": "r²SCAN", "starting_structure": "a calculated one, made by putting other elements into a structure from the Materials Project or the Crystallography Open Database and relaxing it with the learned potential PET-OMat"}, "values": {"sites": {"Ca": {"Vzz_1e21_V_per_m2": -0.72, "asymmetry": 0.0, "isotope": "43Ca", "quadrupole_coupling_size_MHz": 0.714, "highest_NQR_line_MHz": 0.153}, "Zr": {"Vzz_1e21_V_per_m2": -4.07, "asymmetry": 0.0, "isotope": "91Zr", "quadrupole_coupling_size_MHz": 17.3, "highest_NQR_line_MHz": 5.19}, "Co": {"Vzz_1e21_V_per_m2": -2.09, "asymmetry": 0.55, "Vzz_axis": "along c", "isotope": "59Co", "quadrupole_coupling_size_MHz": 21.2, "highest_NQR_line_MHz": 4.41}, "P1": {"Vzz_1e21_V_per_m2": 3.92, "asymmetry": 0.0}, "P2": {"Vzz_1e21_V_per_m2": 6.55, "asymmetry": 0.0}}}, "ground_state": {"method": "r²SCAN", "program": "dft", "energy_above_hull_meV_per_atom": 26, "magnetic_order": "ferromagnetic", "kind_of_order_is_decided_in_this_method": false}, "notes_on_the_results": {"notes": ["By Löwdin's projections, Co's d orbitals hold 8.03 electrons, and dxy + dx²−y² − (dxz + dyz)/2 − dz² is −0.12, with z along the axis of Vzz. These counts move charge from anions to cations, so they compare only between sites with like neighbours, and to about 0.03 electron. A positive imbalance makes Vzz more positive, but uneven p orbitals, which aren't counted, often outweigh it.", "At Ca, Zr, P1 and P2, a coarser mesh of k-points may change the gradient by up to a quarter, or by 0.04 × 10²¹ V/m² where it is small.", "The remaining notes are on the crystal's structure and ground state.", "The magnetic order is undecided, since the lowest states are too close to rank with confidence."]}, "run_times": {"this_property": ["r²SCAN single point with electric field gradients, 2 runs (10 atoms, spin-polarised): 36 s (1,440 k-points) and 70 s (2,904 k-points) on 16 vCPUs (AMD EPYC).", "r²SCAN single point (10 atoms, 648 k-points, spin-polarised): 56 s on 4 vCPUs (AMD EPYC).", "Together these used 32 vCPU-minutes."]}}